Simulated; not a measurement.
{"formula": "MgZnO2", "space_group": "P3m1", "property": "surface energy and band edges", "of": {"face": "(1 0 -1 2)", "terminations": ["O, with Zn at 0.09 Å beneath it as cut", "MgO, with Zn at 1.34 Å beneath it as cut"]}, "method": {"name": "r²SCAN on a slab", "program": "dft"}, "notes": ["The cut breaks 21.7 Mg–O (1.98 to 2.30 Å) and 4.3 Zn–O (2.04 Å) bonds per nm², for the two new faces together.", "The slab's two sides differ, so its energy and stress are their means, and any pair of numbers is in the order of the terminations.", "The slab is bare and stoichiometric. A learned potential (PET-OMat) chose its cut.", "The remaining notes are on the crystal's structure and ground state.", "The gap of an oxide of Zn, Cd, In or tetravalent Sn in r²SCAN is often half the real one."], "caution": "Some of these results are doubtful; see the notes after them.", "structure": {"cell": {"a": 3.092, "c": 5.162}, "sites": [["Mg", "1a", 0, 0, 0], ["Zn", "1b", "1/3", "2/3", 0.4734], ["O", "1b", "1/3", "2/3", 0.834], ["O", "1c", "2/3", "1/3", 0.2823]], "relaxed_in": "r²SCAN", "starting_structure": "a calculated one from the Alexandria database", "slab": {"atoms": 40, "thickness_A": 18.6, "surface_cell": {"a": 3.09, "b": 7.44, "gamma": 90.0}}}, "values": {"mean_surface_energy_J_per_m2": null, "ionisation_energy_eV": null, "electron_affinity_eV": null}, "ground_state": {"method": "r²SCAN", "program": "dft", "energy_above_hull_meV_per_atom": 89, "magnetic_order": "none"}, "notes_on_the_results": {"notes": ["As cut, the slab has an electric field inside, from a polar cut or from charge that passes between its sides, and it wasn't relaxed. Another termination of this face needn't have one. Such a field tilts a slab's levels, and makes its energy depend on its thickness. So its figures are unreliable, and none is given as a value.", "The remaining notes are on the crystal's structure and ground state.", "Another structure of this formula, one from the Materials Project in space group R-3m, lies 39 meV per atom below the crystal."], "on_the_method": {"known_error": "None applies, since it gives no value."}}, "run_times": {"this_property": ["The learned potential PET-OMat, first guess at the structure, which DFT may not use (4 atoms): 11 s on 4 vCPUs (AMD EPYC).", "The learned potential PET-OMat, screening and relaxations of candidate slabs, 5 runs (at most 128 atoms): from 32 s (1 face) to 4.2 min (12 faces) on 16 vCPUs (AMD EPYC), summing to 8.4 min.", "r²SCAN single point, 10 runs: from 16 s (40 atoms, 21 k-points, cell with vacuum) to 1.9 min (40 atoms, 162 k-points, cell with vacuum) on 16 vCPUs (AMD EPYC), summing to 8.9 min.", "r²SCAN single point, 10 runs: from 4 s (4 atoms, 256 k-points) to 92 s (4 atoms, 4,536 k-points) on 4 vCPUs (AMD EPYC), summing to 5.1 min.", "r²SCAN relaxation in a fixed cell, 2 runs (12 k-points, cell with vacuum): 12 s (28 atoms, 4 steps) and 21 s (44 atoms, 5 steps) on 16 vCPUs (AMD EPYC).", "r²SCAN single point with band energies (44 atoms, 16 k-points, bands at 38 k-points, cell with vacuum): 53 s on 16 vCPUs (AMD EPYC).", "r²SCAN single point with band energies, 2 runs (4 atoms, bands at 1 k-point): 3 s (243 k-points) and 5 s (196 k-points) on 4 vCPUs (AMD EPYC).", "HSE06 single point, 2 runs: 8 s (4 atoms, 243 k-points) and 23 s (28 atoms, 9 k-points, cell with vacuum) on 16 vCPUs (AMD EPYC).", "Together these used 5.5 vCPU-hours.", "These runs were for 5 cuts of its faces together."]}}